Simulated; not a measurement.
{"formula": "V4Mn3Rh", "space_group": "P4/mmm", "property": "plasma frequency and Fermi velocity", "method": {"name": "r²SCAN", "program": "The DFT code and BoltzTraP2 26.3.1", "known_error": "In our tests on 28 metals, its plasma frequencies missed the measured ones by 13% in the median and were mostly too high, most of all in the magnets Fe and FeSn, at 1.7 and 2.6 times the measured."}, "notes": ["BoltzTraP2 interpolated the bands from 189 irreducible k-points. The sums over the Fermi surface are at 300 K, without spin–orbit coupling. The plasma frequency is Drude's, unscreened. All electrons are taken to have one mean free path λ, which isn't calculated. Correlations that make electrons heavier are left out.", "These are the figures of the magnetic order that is given, and can change much with that order.", "The remaining notes are on the crystal's structure and ground state.", "r²SCAN can give a metal moments that are too large, or that the real one lacks, and can choose the wrong order.", "r²SCAN's large moments on V made several metals' volumes over 5% too large in our tests."], "values": {"plasma_frequency_eV": 4.26, "rms_fermi_velocity_1e5_m_per_s": 3.3, "resistivity_times_mean_free_path_1e-16_ohm_m2": 11.3, "lowest_plasma_frequency_eV": 4.15, "highest_plasma_frequency_eV": 4.45, "resistivity_times_mean_free_path_along_best_axis_1e-16_ohm_m2": 10.6, "resistivity_times_mean_free_path_along_worst_axis_1e-16_ohm_m2": 11.7, "spin_polarisation_of_current_percent": -65}, "structure": {"cell": {"a": 4.238, "c": 6.044}, "sites": [["V", "4i", 0, 0.5, 0.2465], ["Mn", "1a", 0, 0, 0], ["Mn", "1b", 0, 0, 0.5], ["Mn", "1c", 0.5, 0.5, 0], ["Rh", "1d", 0.5, 0.5, 0.5]], "relaxed_in": "r²SCAN", "starting_structure": "a calculated one from the Alexandria database"}, "ground_state": {"method": "r²SCAN", "program": "dft", "energy_above_hull_meV_per_atom": 57, "magnetic_order": "ferrimagnetic"}, "notes_on_the_results": {"notes": ["The plasma frequency is 4.15 eV in the ab plane and 4.45 along c, with a root mean square of 4.26.", "The resistivity times λ is 11.7 × 10⁻¹⁶ Ω m² in the ab plane and 10.6 along c, with a harmonic mean of 11.3.", "The mean plasma frequency is 1.78 eV for the majority spin and 3.86 eV for the minority spin, which add in squares. In these sums the two spins have 0.56 and 0.30 states per eV and atom, with root-mean-square velocities of 1.71 and 5.08 × 10⁵ m/s. With one relaxation time, the current's spin polarisation is 65%, in favour of the minority spin."]}, "run_times": {"this_property": ["r²SCAN single point with band energies, 3 runs (8 atoms, 810 k-points, spin-polarised): from 8 s (bands at 75 k-points) to 25 s (bands at 320 k-points) on 16 vCPUs, summing to 55 s.", "BoltzTraP2, band interpolation and Boltzmann transport, 2 runs (8 atoms, 15 bands): 12 s (75 irreducible k-points) and 12 s (189 irreducible k-points) on 4 vCPUs (AMD EPYC).", "Together these used 16 vCPU-minutes."]}}